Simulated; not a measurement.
{"material": "amorphous SiO₂/largely crystalline HfO₂ with an oxide layer of 50% Hg and 50% Sn", "family": "dipole layers between amorphous silica and largely crystalline hafnia", "design": {"dopant": "Hg", "codopant": "Sn", "share": 50}, "added_cations_1e14_per_cm2": {"Hg": 3.63, "Sn": 3.63}, "method": "Learned potentials made this structure. NEP89 quenched the two films, and PET-MAD relaxed them, and then, with every mass set to 25 u, melted the middle of the stack at 5000 K, held it at 3200 K for 4.5 ps, cooled it to 1400 K in 9 ps and then to 100 K, and relaxed it. r²SCAN at 500 eV (PAW, Γ point, dipole correction) then relaxed it for up to 12 steps, towards 0.12 eV/Å. Atoms tagged 0 stayed where the potentials put them, and those tagged 2 moved as one body. The undoped stacks' and crystalline oxides' values were calculated beforehand in the DFT code, with the same PAW files. A threshold shift is the vacuum step of a blank, which is the same stack with a layer of HfO₂, less this stack's.", "check_against_measurements": "This method missed its check: for six elements, differences between mean shifts were 0.32 V off, where 0.25 was allowed and predicting no change gives 0.44. That supports a large change's direction, and not its size. The other quantities are unchecked. No measured shift was compared for Hg. No measured shift was compared for Sn.", "limits": "There is no silicon channel, gate metal or fixed charge, and the layer was put at the interface by hand. The potentials have no explicit long-range electrostatics. PET-MAD's energies favour large dipoles more than r²SCAN's do, so it probably exaggerates differences between layers. The slab's free faces can set its gap. The melt's height is fixed by an assumed volume for each oxide, which the added thickness mostly repeats.", "note": "This is one small glass. Its step scatters from glass to glass by 0.6 to 1.2 V, depending on the layer, so only the mean of many is a prediction. A state's shares are as the DFT code divides it among the atoms, and another division would give other shares.", "zero_of_the_shifts": "The blank only adds HfO₂ to HfO₂, which should shift nothing, yet its vacuum step lies 0.26 ± 0.05 V from that of the stack with no layer, for an unknown cause. So the zero of these shifts is unsure by about that much, and those from the blank were mostly more negative than the measured ones.", "threshold_shift_of_all_cells_V": {"mean": -0.387, "standard_error": 0.074, "cells": 104, "mean_from_the_stack_with_no_layer": -0.126}, "r2SCAN": {"vacuum_step_hafnia_less_silica_eV": -1.381, "slab_gap_eV": 2.708, "highest_filled_state_shares": {"O": 0.92, "Si": 0.03, "Hf": 0.01, "Sn": 0.0, "Hg": 0.04}, "lowest_empty_state_shares": {"O": 0.54, "Si": 0.04, "Hf": 0.03, "Sn": 0.13, "Hg": 0.27}, "threshold_shift_V": -0.514, "largest_force_left_eV_per_angstrom": 0.097, "dopants": {"Hg": {"effective_coordination_number": 2.82, "oxygen_bond_angstrom": 2.111, "share_of_its_oxygens_on_Si": 0.8, "share_of_its_oxygens_on_Hf": 0.2}, "Sn": {"effective_coordination_number": 5.79, "oxygen_bond_angstrom": 2.094, "share_of_its_oxygens_on_Si": 0.33, "share_of_its_oxygens_on_Hf": 0.61}}, "Si_O_Si_bridges": 41, "oxygens_on_one_Si": 14, "O_O_bonds": 0}, "structure_from_the_learned_potentials": {"cell_angstrom": [10.5, 10.5, 29.0], "elements": "O O O O Si Si O Si Si Si Si O O Si O O O O Si O O O Si O O O Si Si O Si Si Si Si O O O O Si O O O Si O Si O O O O Si O O O O O O Si Si O Si O O O O O Si O O O O Si O O Hf O O O O O O O O O O O O O O Hf O Hf O Hf O O Hf O O O O O Hf Hf O Hf O O O O O Hf O Hf Hf Hf O Hf O Hf O Hf O O O O O O Hf Hf Hf O Hf O O O Hf Hf Hf O O O O Hf Hf O Sn O Hg Hg O O O O O Sn Sn Sn O Hg O O O O Hg O", "tags": "11100110101111110100100100100100010101110111101110000011010011101010010111211112112221122211221212112121222222211222121212121112221211212112111211111111111111111111", "positions_angstrom": [[1.351, 3.113, 10.345], [9.032, 8.397, 14.212], [9.336, 4.669, 14.025], [1.158, 9.436, 7.195], [10.282, 9.322, 8.001], [6.391, 6.228, 11.988], [2.467, 1.562, 12.072], [3.871, 9.848, 6.509], [8.844, 3.084, 13.99], [7.702, 5.45, 6.46], [3.574, 0.341, 9.369], [4.92, 6.579, 11.237], [1.494, 5.611, 11.082], [8.024, 8.812, 13.04], [2.853, 9.592, 13.019], [8.792, 2.546, 12.465], [6.388, 6.367, 6.261], [0.07, 0.91, 11.292], [8.786, 3.986, 8.853], [4.925, 8.612, 6.339], [10.202, 4.685, 9.207], [4.45, 1.598, 8.83], [5.206, 7.167, 7.022], [8.122, 0.892, 10.478], [5.641, 7.363, 8.587], [8.546, 9.056, 5.421], [2.476, 8.859, 14.423], [4.771, 2.083, 7.317], [7.656, 3.997, 5.726], [1.201, 4.636, 9.817], [1.164, 9.407, 5.583], [3.706, 4.853, 7.917], [9.131, 0.048, 5.824], [4.852, 4.929, 9.087], [3.899, 6.18, 6.982], [8.018, 3.448, 10.141], [9.299, 10.493, 7.454], [7.745, 2.304, 11.24], [4.484, 1.08, 13.577], [3.554, 7.718, 14.733], [9.624, 7.906, 7.54], [9.411, 10.43, 10.74], [1.043, 8.102, 14.425], [6.637, 9.408, 15.314], [4.137, 10.458, 10.876], [0.422, 7.996, 5.175], [2.023, 0.746, 9.585], [7.038, 5.921, 10.492], [5.605, 6.211, 9.744], [3.931, 3.467, 7.085], [6.352, 2.299, 7.185], [4.395, 0.877, 6.274], [0.125, 0.099, 5.117], [2.744, 9.601, 5.324], [2.435, 10.027, 15.597], [1.435, 1.597, 10.826], [9.46, 7.758, 5.905], [8.896, 9.385, 11.845], [7.792, 2.586, 6.531], [8.871, 6.288, 5.685], [6.352, 5.071, 13.105], [6.237, 2.386, 11.822], [7.168, 7.522, 12.579], [8.246, 1.367, 5.542], [3.571, 0.399, 12.38], [8.867, 2.793, 7.743], [5.128, 9.783, 15.842], [2.251, 5.004, 8.616], [7.91, 5.144, 8.066], [10.175, 8.113, 15.34], [3.472, 9.816, 8.097], [10.127, 9.52, 9.593], [1.957, 2.501, 18.469], [3.427, 7.764, 17.975], [1.482, 9.501, 23.88], [5.998, 7.687, 18.051], [0.95, 7.728, 18.26], [3.852, 4.008, 13.927], [5.759, 6.048, 20.018], [6.724, 6.003, 23.883], [3.225, 9.464, 20.108], [2.245, 5.517, 16.265], [1.796, 7.751, 22.063], [9.54, 9.506, 23.83], [9.536, 6.01, 23.837], [8.445, 2.568, 20.266], [8.546, 4.283, 18.238], [5.577, 0.754, 23.451], [4.327, 4.261, 21.87], [8.169, 6.007, 22.361], [5.782, 9.465, 19.888], [4.634, 7.775, 19.71], [4.326, 0.754, 21.865], [7.052, 4.256, 22.067], [7.272, 5.988, 18.633], [7.051, 0.755, 22.067], [3.199, 6.024, 20.093], [4.282, 6.013, 23.828], [8.447, 5.956, 20.256], [0.854, 4.199, 18.206], [5.581, 4.255, 23.454], [4.679, 0.708, 19.719], [7.051, 7.755, 22.069], [4.686, 4.247, 19.777], [1.8, 0.754, 22.063], [9.579, 0.755, 21.877], [9.538, 2.505, 23.832], [6.725, 9.505, 23.883], [1.797, 4.257, 22.057], [2.914, 9.503, 22.347], [4.284, 9.506, 23.82], [9.933, 0.739, 19.788], [4.7, 7.444, 16.299], [0.334, 0.753, 23.458], [9.578, 4.257, 21.878], [5.576, 7.754, 23.455], [0.482, 2.495, 19.982], [0.335, 4.254, 23.458], [8.469, 7.726, 18.38], [0.332, 7.752, 23.461], [0.505, 9.498, 19.966], [1.481, 6.0, 23.881], [8.494, 9.558, 20.201], [1.481, 2.507, 23.874], [3.212, 2.425, 20.097], [3.429, 4.208, 18.182], [7.238, 2.527, 18.665], [2.917, 6.005, 22.349], [8.167, 9.505, 22.359], [4.284, 2.506, 23.819], [9.884, 4.235, 19.747], [6.725, 2.505, 23.878], [5.746, 2.488, 20.098], [5.101, 5.555, 16.169], [8.169, 2.505, 22.357], [9.909, 7.768, 19.763], [2.916, 2.506, 22.345], [0.912, 0.75, 18.201], [6.114, 4.23, 18.315], [9.579, 7.752, 21.877], [0.465, 5.979, 19.92], [1.94, 5.947, 18.439], [7.356, 9.6, 18.439], [4.326, 7.753, 21.867], [1.944, 9.491, 18.421], [7.363, 2.944, 14.627], [10.107, 0.628, 15.713], [0.548, 4.961, 15.216], [6.101, 0.853, 18.243], [10.011, 2.424, 14.899], [10.357, 9.291, 16.444], [7.658, 9.836, 16.441], [3.467, 0.517, 18.002], [5.623, 2.941, 13.642], [3.731, 4.114, 16.059], [3.868, 0.89, 15.92], [6.467, 7.763, 15.312], [7.764, 6.009, 14.879], [9.725, 6.708, 15.991], [8.6, 0.89, 18.318], [5.053, 2.532, 15.727], [2.517, 2.45, 16.383], [2.75, 4.912, 12.474], [7.015, 9.871, 13.786]]}, "structure_after_r2SCAN": {"cell_angstrom": [10.5, 10.5, 29.0], "elements": "O O O O Si Si O Si Si Si Si O O Si O O O O Si O O O Si O O O Si Si O Si Si Si Si O O O O Si O O O Si O Si O O O O Si O O O O O O Si Si O Si O O O O O Si O O O O Si O O Hf O O O O O O O O O O O O O O Hf O Hf O Hf O O Hf O O O O O Hf Hf O Hf O O O O O Hf O Hf Hf Hf O Hf O Hf O Hf O O O O O O Hf Hf Hf O Hf O O O Hf Hf Hf O O O O Hf Hf O Sn O Hg Hg O O O O O Sn Sn Sn O Hg O O O O Hg O", "tags": "11100110101111110100100100100100010101110111101110000011010011101010010111211112112221122211221212112121222222211222121212121112221211212112111211111111111111111111", "positions_angstrom": [[1.311, 3.148, 10.37], [9.139, 8.317, 14.052], [9.762, 4.516, 13.673], [1.158, 9.436, 7.195], [10.282, 9.322, 8.001], [6.484, 6.214, 11.906], [2.524, 1.599, 12.036], [3.871, 9.848, 6.509], [9.118, 3.013, 13.854], [7.702, 5.45, 6.46], [3.567, 0.342, 9.356], [4.979, 6.532, 11.23], [1.54, 5.637, 11.062], [8.124, 8.769, 12.91], [2.693, 9.62, 13.037], [8.873, 2.376, 12.392], [6.388, 6.367, 6.261], [0.152, 0.878, 11.301], [8.786, 3.986, 8.853], [4.925, 8.612, 6.339], [10.192, 4.71, 9.206], [4.45, 1.598, 8.83], [5.206, 7.167, 7.022], [8.219, 0.843, 10.368], [5.641, 7.363, 8.587], [8.546, 9.056, 5.421], [2.506, 8.717, 14.385], [4.771, 2.083, 7.317], [7.656, 3.997, 5.726], [1.192, 4.662, 9.811], [1.164, 9.407, 5.583], [3.706, 4.853, 7.917], [9.131, 0.048, 5.824], [4.854, 4.911, 9.08], [3.899, 6.18, 6.982], [8.041, 3.424, 10.143], [9.299, 10.493, 7.454], [7.825, 2.213, 11.174], [4.495, 0.958, 13.538], [3.671, 7.633, 14.494], [9.624, 7.906, 7.54], [9.516, 10.414, 10.696], [1.116, 7.89, 14.428], [6.734, 9.366, 15.093], [4.083, 10.392, 10.864], [0.422, 7.996, 5.175], [2.038, 0.82, 9.542], [7.07, 5.867, 10.406], [5.624, 6.188, 9.713], [3.931, 3.467, 7.085], [6.352, 2.299, 7.185], [4.395, 0.877, 6.274], [0.125, 0.099, 5.117], [2.744, 9.601, 5.324], [2.567, 9.782, 15.676], [1.469, 1.633, 10.811], [9.46, 7.758, 5.905], [9.018, 9.332, 11.744], [7.792, 2.586, 6.531], [8.871, 6.288, 5.685], [6.535, 5.062, 13.035], [6.324, 2.266, 11.794], [7.261, 7.519, 12.399], [8.246, 1.367, 5.542], [3.523, 0.35, 12.361], [8.867, 2.793, 7.743], [5.244, 9.714, 15.653], [2.251, 5.004, 8.616], [7.91, 5.144, 8.066], [10.183, 7.959, 15.235], [3.472, 9.816, 8.097], [10.255, 9.513, 9.577], [2.247, 2.374, 18.22], [3.68, 7.66, 17.705], [1.824, 9.395, 23.58], [6.246, 7.557, 17.742], [1.206, 7.6, 17.919], [4.052, 3.933, 13.715], [6.076, 5.95, 19.738], [7.066, 5.897, 23.582], [3.529, 9.371, 19.773], [2.47, 5.447, 16.021], [2.138, 7.644, 21.763], [9.881, 9.4, 23.53], [9.878, 5.904, 23.537], [8.768, 2.458, 19.956], [8.838, 4.181, 17.941], [5.919, 0.647, 23.151], [4.668, 4.154, 21.57], [8.51, 5.9, 22.061], [6.083, 9.355, 19.6], [4.934, 7.674, 19.416], [4.668, 0.647, 21.565], [7.394, 4.149, 21.767], [7.564, 5.884, 18.349], [7.393, 0.648, 21.766], [3.52, 5.918, 19.799], [4.624, 5.907, 23.528], [8.77, 5.837, 19.952], [1.141, 4.089, 17.938], [5.922, 4.148, 23.154], [4.982, 0.628, 19.432], [7.392, 7.649, 21.769], [4.999, 4.151, 19.484], [2.142, 0.647, 21.763], [9.921, 0.648, 21.576], [9.88, 2.398, 23.532], [7.067, 9.399, 23.583], [2.139, 4.151, 21.757], [3.256, 9.396, 22.047], [4.625, 9.4, 23.52], [10.235, 0.623, 19.484], [4.908, 7.33, 16.011], [0.676, 0.646, 23.158], [9.92, 4.151, 21.578], [5.918, 7.648, 23.155], [0.796, 2.374, 19.698], [0.676, 4.147, 23.158], [8.717, 7.634, 18.132], [0.674, 7.646, 23.161], [0.826, 9.378, 19.631], [1.823, 5.893, 23.581], [8.819, 9.468, 19.912], [1.823, 2.4, 23.574], [3.531, 2.339, 19.83], [3.703, 4.083, 17.902], [7.534, 2.43, 18.367], [3.259, 5.898, 22.049], [8.508, 9.399, 22.059], [4.626, 2.399, 23.519], [10.181, 4.125, 19.445], [7.067, 2.398, 23.578], [6.068, 2.407, 19.811], [5.317, 5.449, 15.862], [8.511, 2.398, 22.057], [10.209, 7.667, 19.461], [3.258, 2.4, 22.045], [1.191, 0.636, 17.9], [6.395, 4.138, 18.008], [9.921, 7.645, 21.577], [0.772, 5.882, 19.647], [2.214, 5.845, 18.184], [7.628, 9.492, 18.18], [4.668, 7.647, 21.567], [2.24, 9.377, 18.044], [7.631, 3.097, 14.542], [10.17, 0.467, 15.578], [0.828, 4.926, 14.922], [6.392, 0.757, 17.982], [10.19, 2.274, 14.789], [10.348, 9.126, 16.339], [7.79, 9.786, 16.184], [3.729, 0.565, 17.755], [5.856, 2.942, 13.585], [3.933, 4.022, 15.827], [4.01, 0.808, 15.662], [6.601, 7.738, 15.012], [7.934, 5.768, 14.685], [9.682, 6.508, 15.78], [8.895, 0.782, 18.015], [5.285, 2.454, 15.536], [2.704, 2.366, 16.064], [2.887, 4.888, 12.343], [7.13, 9.878, 13.59]]}, "run_times": ["melt and quench of 2 cells with the learned potential PET-MAD, 64 runs (164 atoms): 2,399 to 5,592 s each on 4 vCPUs (AMD EPYC, Intel Xeon).", "r²SCAN relaxation, 123 runs (164 atoms): 128 to 1,615 s each on 16 vCPUs (AMD EPYC, Intel Xeon).", "HSE06 single point, 4 runs (164 atoms): 412 to 1,012 s each on 16 vCPUs (AMD EPYC, Intel Xeon)."]}